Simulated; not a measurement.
{"property": "binding energies and charge levels of a defect pair", "host": "silicon", "formula": "Si", "space_group": "Fd-3m", "defect": "Ga on a site of Si next to Ga on a site of Si", "symbol": "Ga_Si–Ga_Si", "method": "The defects' values and the gaps are calculated by DFT, and not measured. The main ones are the hybrid HSE06's, with r²SCAN's beside them where those were obtained. The program is the DFT code, a plane-wave PAW code, at 420 eV, with one mean-value k-point in each supercell. In every functional the cell is held at r²SCAN's lattice, and the host's sites and the distances between them are r²SCAN's. At each charge r²SCAN relaxed many starts in the small cell (sites, bonds made or broken, spins and random moves), and the best of those in the main cell. HSE06 then relaxed the best few at the charges that might be stable, with further starts where a carrier might settle on one atom. In the main cell the lowest states' energies add r²SCAN's change from that k-point to a 2×2×2 mesh. Charged cells have Kumagai and Oba's correction (Phys. Rev. B 89, 195205), by our own code, with the static permittivity. Band edges are the perfect crystal's in the same functional, a hybrid's from a coarse mesh plus r²SCAN's change to a fine one, and they aren't shifted to the measured gap. As a check of the size, r²SCAN's lowest structures were relaxed again in the large cell. There is no spin–orbit coupling, dispersion term or vibrational energy. Each run's spin is collinear and fixed. Open shells with no net spin were tried only on dangling bonds in a covalent crystal, or where some moments had turned over by themselves. Holes on separate anions were mostly tried only with parallel spins, so their net spin is undecided.", "known_error": "Against 60 measured levels of pairs, most of them in Si and none a deep one in an oxide, this method's HSE06 missed by 0.09 eV on average and by at most 0.42, so close levels or spins may be in the wrong order, and 14 of the 60 came out metastable or at or beyond a band's edge. Against 18 measured binding energies HSE06 missed by 0.21 eV on average and by at most 0.74, nearly always binding too strongly. Other functionals' values weren't checked against measurements. Levels in wide-gap oxides and nitrides are probably less sure, since they move with the share of exact exchange. The large cell moved about 95% of r²SCAN's levels and bindings by 0.09 eV or less, though it tends to move a layered host's further. Searching 61 defects again, with three times the random moves, found a lower state in HSE06 for 5 of them, by 0.2 to 0.5 eV, and at 7 of 183 stable charges.", "definitions": "The two parts are nearest neighbours of their kinds of site, and an interstitial lies beside its partner or on an atom beside it. A binding energy is the separate parts' energy less the pair's, so it's positive where they attract. At a fixed charge the parts share it in the cheapest way that their counted states allow, which may leave a hole (h⁺) or an electron (e⁻) to the crystal. At a given Fermi level each has its own stable charge, and electrons come and go at that level. A neutral defect is the lowest of its neutral state and its charged ones with their carriers given to the crystal, at the band's edge or self-trapped. Each charge has the lowest sites, shape and spin that were found for it, so a level may join states on unlike sites. Levels are thermodynamic. Stable charges, structures and unlabelled values are HSE06's. A level at or just beyond an edge is of a localised state, and may lie inside the real gap, above all where HSE06's is too narrow. Another functional's values are for the same charges, from its own valence band, and may lie outside its own gap. They're left out where no such state was obtained in it, or its lowest isn't counted. A state isn't counted if a carrier has over 30% of its weight spread on the far half of the atoms, so shallow, hydrogen-like levels are missing, and such a donor or acceptor shows as charged across the gap. Nor is one in which the host breaks down at an extreme charge, by joining its anions with more holes than the parts bring or by further atoms leaving their sites, though most that have a milder charge's shape do count, as do most pairs with v_O at +2. Such states weren't searched in full. A state's energy is its cell's less the perfect cell's, with its electrons exchanged at the valence band's top and no reservoir for its atoms. Its nearest atoms are in Å from its middle. An atom's moment is the spin in its share of the cell, which can be a neighbour's dangling bond's. A small v is a vacancy.", "notes_with_values_in_HSE06_unless_they_name_another_method": [], "band_gap_eV": {"HSE06": 1.14, "r2SCAN": 0.77}, "binding_energies": {"at_fixed_charge": [{"reaction": "Ga_Si(-1) + Ga_Si(-1) + 2 h⁺ → Ga_Si–Ga_Si(0)", "binding_eV": {"HSE06": 0.84}}, {"reaction": "Ga_Si(-1) + Ga_Si(-1) + h⁺ → Ga_Si–Ga_Si(-1)", "binding_eV": {"HSE06": 0.29}}, {"reaction": "Ga_Si(-1) + Ga_Si(-1) → Ga_Si–Ga_Si(-2)", "binding_eV": {"HSE06": -0.6, "r2SCAN": -0.58, "r2SCAN_in_the_large_cell": -0.57}}], "by_fermi_level_in_HSE06": [{"fermi_level": "the valence band's top", "reaction": "Ga_Si(-1) + Ga_Si(-1) → Ga_Si–Ga_Si(0) + 2 e⁻", "binding_eV": {"HSE06": 0.84}}, {"fermi_level": "mid-gap", "reaction": "Ga_Si(-1) + Ga_Si(-1) → Ga_Si–Ga_Si(-1) + e⁻", "binding_eV": {"HSE06": -0.28}}, {"fermi_level": "the conduction band's bottom", "reaction": "Ga_Si(-1) + Ga_Si(-1) → Ga_Si–Ga_Si(-2)", "binding_eV": {"HSE06": -0.6}}], "between_neutral_defects_in_HSE06": {"binding_eV": {"HSE06": 0.84}, "with_their_carriers_in_the_crystal": ["Ga_Si(-1)"]}, "further_apart_in_r2SCAN": {"charge": -2, "about": "Some pairings beyond nearest neighbours, on the nearest pair's kinds of site, each relaxed once at its spin, with no search. A negative energy means that it's bound more strongly.", "pairings": [{"sites_apart_Å": 3.85, "energy_above_the_nearest_pair_eV": {"r2SCAN": -0.25}}, {"sites_apart_Å": 4.52, "energy_above_the_nearest_pair_eV": {"r2SCAN": -0.34}}, {"sites_apart_Å": 5.45, "energy_above_the_nearest_pair_eV": {"r2SCAN": -0.37}}]}}, "stable_charges_in_HSE06": [0, -1, -2], "charge_transition_levels": [{"transition": "(0/-1)", "above_valence_band_eV": {"HSE06": 0.54, "r2SCAN": 0.27, "r2SCAN_in_the_large_cell": 0.29}, "below_conduction_band_in_HSE06_eV": 0.6}, {"transition": "(-1/-2)", "above_valence_band_eV": {"HSE06": 0.9, "r2SCAN": 0.66, "r2SCAN_in_the_large_cell": 0.66}, "below_conduction_band_in_HSE06_eV": 0.25}], "parts_alone": {"Ga_Si": {"stable_charges_in_HSE06": [-1], "charge_transition_levels": []}}, "states": [{"method": "HSE06, with r²SCAN's change to the finer mesh in its energy", "charge": 0, "stable_for_fermi_levels_eV": [0.0, 0.54], "net_spin_μB": 0, "structure": "One Ga lies 0.33 Å from a 4-fold site of Si, with 3 Si at 2.36 to 2.37 Å and 1 Ga at 3.02 Å. One Ga lies 0.33 Å from a 4-fold site of Si, with 3 Si at 2.36 to 2.37 Å and 1 Ga at 3.02 Å. Those two atoms are 3.02 Å apart.", "energy_eV": {"HSE06": -6292.86}, "of_which_Kumagai_Oba_correction_eV": 0, "nearest_atoms": ["Ga -0.88 0.87 0.88", "Ga 0.88 -0.87 -0.88", "Si 2.07 0.78 -2.07", "Si -2.07 -0.78 2.07", "Si 2.06 -2.06 0.79", "Si -0.79 -2.06 -2.06", "Si -2.06 2.06 -0.79", "Si 0.79 2.06 2.06"]}, {"method": "HSE06, with r²SCAN's change to the finer mesh in its energy", "charge": -1, "stable_for_fermi_levels_eV": [0.54, 0.9], "net_spin_μB": 1, "structure": "One Ga lies on a 4-fold site of Si, with 3 Si at 2.38 Å and 1 Ga at 2.60 Å. One Ga lies on a 4-fold site of Si, with 3 Si at 2.38 Å and 1 Ga at 2.60 Å. Those two atoms are 2.60 Å apart. Its largest moments, in μB, are 0.26 on Ga and 0.26 on Ga.", "energy_eV": {"HSE06": -6292.319}, "of_which_Kumagai_Oba_correction_eV": 0.087, "nearest_atoms": ["Ga -0.75 0.75 0.75", "Ga 0.75 -0.75 -0.75", "Si -2.06 -0.74 2.06", "Si 2.06 0.74 -2.06", "Si 2.06 -2.06 0.74", "Si -2.06 2.06 -0.74", "Si 0.74 2.06 2.06", "Si -0.74 -2.06 -2.06"]}, {"method": "HSE06, with r²SCAN's change to the finer mesh in its energy", "charge": -2, "stable_for_fermi_levels_eV": [0.9, 1.14], "net_spin_μB": 0, "structure": "One Ga lies on a 4-fold site of Si, with 3 Si at 2.38 Å and 1 Ga at 2.39 Å. One Ga lies on a 4-fold site of Si, with 3 Si at 2.38 Å and 1 Ga at 2.39 Å. Those two atoms are 2.39 Å apart.", "energy_eV": {"HSE06": -6291.422}, "of_which_Kumagai_Oba_correction_eV": 0.374, "nearest_atoms": ["Ga 0.69 0.69 -0.69", "Ga -0.69 -0.69 0.69", "Si 0.69 -2.06 2.06", "Si -2.06 -2.06 -0.69", "Si 2.06 2.06 0.69", "Si 2.06 -0.69 -2.06", "Si -0.69 2.06 -2.06", "Si -2.06 0.69 2.06"]}], "search": {"charges_tried": [-4, -3, -2, -1, 0, 1, 2], "r2SCAN_relaxations_in_the_small_cell": 242, "r2SCAN_relaxations_in_the_main_cell": 20, "HSE06_relaxations": 7}, "host_crystal": {"lattice": "relaxed in r²SCAN", "primitive_cell_Å": ["0.0000 2.7221 -2.7221", "-2.7221 -2.7221 0.0000", "0.0000 2.7221 2.7221"], "atoms_Å": ["Si -2.0415 0.6805 -2.0416", "Si -0.6805 2.0416 2.0416"], "static_permittivity_in_r2SCAN_xx_yy_zz": [11.7, 11.7, 11.7], "supercells": {"small": {"atoms": 64, "nearest_image_Å": 10.9}, "main": {"atoms": 216, "nearest_image_Å": 16.3, "matrix": [[-3, -6, -3], [-3, 0, 3], [-3, 0, -3]], "k_point": [0.23, -0.23, -0.25]}, "large": {"atoms": 512, "nearest_image_Å": 21.8}}}, "run_times": ["search of many r²SCAN relaxations, four at a time, in the small cell, 9 runs (64 atoms): 255 to 880 s each on 16 vCPUs (AMD EPYC).", "r²SCAN relaxation, in the main cell, 24 runs: 70 to 263 s each on 8 vCPUs (AMD EPYC, Intel Xeon).", "HSE06 band edges, in the primitive cell (2 atoms): 7 s on 32 vCPUs (AMD EPYC).", "r²SCAN band edges, in the primitive cell, 2 runs (2 atoms): 6 to 14 s each on 32 vCPUs (AMD EPYC).", "HSE06 relaxation, in the main cell, 8 runs: 7 to 16 s each on one H100.", "r²SCAN single point, in the main cell on 2×2×2 k-points, 11 runs: 87 to 275 s each on 16 vCPUs (AMD EPYC).", "r²SCAN single point, in the main cell, 3 runs: 56 to 121 s each on 8 vCPUs (AMD EPYC).", "r²SCAN relaxation, in the large cell: 113 s on 32 vCPUs (AMD EPYC).", "r²SCAN relaxation, in the large cell, 3 runs: 7 to 14 s each on one H100."]}